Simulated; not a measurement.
{"formula": "ScGe", "space_group": "Pnma", "property": "Bader charges", "method": {"name": "r²SCAN, with Bader's analysis of the density", "program": "our DFT code", "known_error": "In our tests on over 100 crystals, our DFT code's and VASP's mean charges of an element differed by 0.01 e in the median, and by about 0.3 e at most, in perchlorates, where our DFT code's match a calculation with all the electrons."}, "notes": ["A Bader charge is not an oxidation state: in a salt it's usually smaller, and in an alloy it also counts how the atoms share the space.", "Our own script averages the atoms' charges, and gives any maximum of the density on a bond between two like atoms of a non-metal or metalloid to those atoms.", "Electrons between the atoms, as in an electride, count as an atom's unless the density has a maximum there."], "values": {"mean_charges_e": {"Sc": 1.47, "Ge": -1.47}, "mean_basin_volumes_Å3": {"Sc": 12.1, "Ge": 26.0}}, "structure": {"cell": {"a": 7.479, "b": 3.753, "c": 5.427}, "sites": [["Sc", "4c", 0.1807, 0.25, 0.1219], ["Ge", "4c", 0.0443, 0.25, 0.6509]], "relaxed_in": "r²SCAN", "starting_structure": "a calculated one from the Alexandria database"}, "ground_state": {"method": "r²SCAN", "program": "our DFT code", "energy_above_hull_meV_per_atom": 13, "magnetic_order": "none"}, "notes_on_the_results": {"notes": ["The remaining notes are on the crystal's structure and ground state.", "The crystal lies 13 meV per atom above another structure of this formula, one from the Materials Project in space group Cmcm."]}, "run_times": {"this_property": ["Our DFT code, r²SCAN single point with Bader charges (8 atoms, 600 k-points): 28 s on 4 vCPUs (AMD EPYC)."]}}